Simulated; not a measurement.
{"formula": "Ti6RhGa", "space_group": "Amm2", "property": "orbital make-up of the electronic states", "method": {"name": "r²SCAN, with Löwdin's projections of the states", "program": "our DFT code", "known_error": "In our tests on 61 crystals, our DFT code and VASP agreed within 0.05 eV on a centre and 1 point on a share nine times in ten, but another choice of orbitals often changes a share by 10 to 60% of itself, and typically moves a centre by 0.1 eV, or by 0.3 for an early metal's d and 0.7 for a metal's p."}, "notes": ["Our DFT code projects the states on free atoms' orbitals, made orthogonal by Löwdin's method, and our own script averages over energy, so counts and shares are approximate.", "A shell's centre is the mean energy of the middle 80% of its filled states, over all its element's atoms, and its marks are the means around their 10% and 90% points. Its count includes its share of the bonds, so a formally empty shell has one too.", "Energies are from the Fermi level, and states are counted down to −12 eV, or −17 for Ti 3d, Ga 4s and Ga 4p. A shell may have gaps between its marks, so its centre is a mean and needn't be a level. Weight in a distant band can pull a mark far out, and the centre too.", "Densities of states are of both spins, and are converged to about 5%, except beside narrow peaks and in dips. Those at the Fermi level are averaged over about 0.1 eV, so beside a steep edge they take in its tail.", "The rest of the states lies in shells that aren't named, such as most elements' outer s, or in no orbital, as between the atoms. Most metals' empty p shells aren't projected on, so their neighbours' counts and shares take in part of that weight.", "The remaining notes are on the crystal's structure and ground state.", "r²SCAN can give a metal moments that are too large, or that the real one lacks, and can choose the wrong order."], "values": {"filled_shells": {"Ti 3d": {"electrons_per_atom": 2.9, "centre_eV": -1.4, "lower_mark_eV": -3.4, "upper_mark_eV": -0.3}, "Rh 4d": {"electrons_per_atom": 8.3, "centre_eV": -3.11, "lower_mark_eV": -3.8, "upper_mark_eV": -1.7}, "Ga 4s": {"electrons_per_atom": 1.2, "centre_eV": -6.94, "lower_mark_eV": -7.8, "upper_mark_eV": -3.7}, "Ga 4p": {"electrons_per_atom": 2.9, "centre_eV": -2.5, "lower_mark_eV": -4.5, "upper_mark_eV": -0.6}}, "states_at_the_fermi_level_per_eV_per_atom": 0.71, "mean_states_per_eV_per_atom_in_ranges_from_the_fermi_level": {"−1.5 to 0 eV": 1.14, "−0.3 to 0 eV": 0.86, "0 to 0.3 eV": 0.93, "0 to 1.5 eV": 1.16}, "shares_at_the_fermi_level_percent": {"Ti 3d": 77, "Rh 4d": 6, "Ga 4p": 4, "the rest": 13}, "states_at_the_fermi_level_per_eV_per_atom_of_its_element": {"Ti 3d": 0.73, "Rh 4d": 0.32, "Ga 4s": 0.024, "Ga 4p": 0.22}}, "structure": {"cell": {"a": 4.502, "b": 6.265, "c": 9.224}, "sites": [["Ti", "2a", 0, 0, 0], ["Ti", "2b", 0.5, 0, 0.2328], ["Ti", "4d", 0, 0.2403, 0.7357], ["Ti", "4e", 0.5, 0.2243, 0.5064], ["Rh", "2a", 0, 0, 0.4694], ["Ga", "2b", 0.5, 0, 0.7781]], "relaxed_in": "r²SCAN", "starting_structure": "a calculated one from the Alexandria database"}, "ground_state": {"method": "r²SCAN", "program": "our DFT code", "energy_above_hull_meV_per_atom": 78, "magnetic_order": "antiferromagnetic"}, "notes_on_the_results": {"notes": ["Within 1.5 eV of the Fermi level the density of states, per eV and atom and averaged over about 0.1 eV, is highest (1.71) at −0.80 eV. It stays above half of that from −1.73 to −0.12 eV, which reaches beyond those 1.5 eV. Within 1.5 eV of the Fermi level it is lowest (0.71) at the Fermi level."]}, "run_times": {"this_property": ["Our DFT code, r²SCAN single point with density of states (16 atoms, 192 k-points, 1,155-point k-mesh for the density of states, spin-polarised): 83 s on 16 vCPUs (AMD EPYC)."]}}